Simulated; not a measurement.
{"formula": "NiPd4Au", "space_group": "Pmmm", "property": "Bader charges", "method": {"name": "r²SCAN, with Bader's analysis of the density", "program": "our DFT code", "known_error": "In our tests on over 100 crystals, our DFT code's and VASP's mean charges of an element differed by 0.01 e in the median, and by about 0.3 e at most, in perchlorates, where our DFT code's match a calculation with all the electrons."}, "notes": ["Sites are numbered by element in the order of the structure's list, and are given only where an element's atoms differ by 0.05 e or more.", "A Bader charge is not an oxidation state: in a salt it's usually smaller, and in an alloy it also counts how the atoms share the space.", "Our own script averages the atoms' charges, and gives any maximum of the density on a bond between two like atoms of a non-metal or metalloid to those atoms.", "Electrons between the atoms, as in an electride, count as an atom's unless the density has a maximum there.", "The values leave out spin–orbit coupling.", "The remaining notes are on the crystal's structure and ground state.", "r²SCAN can give a metal moments that are too large, or that the real one lacks, and can choose the wrong order."], "structure": {"cell": {"a": 2.772, "b": 3.861, "c": 8.325}, "sites": [["Ni", "1a", 0, 0, 0], ["Pd", "2q", 0, 0, 0.3197], ["Pd", "2t", 0.5, 0.5, 0.1564], ["Au", "1h", 0.5, 0.5, 0.5]], "relaxed_in": "r²SCAN", "starting_structure": "a calculated one from the Alexandria database"}, "values": {"mean_charges_e": {"Ni": 0.4, "Pd": -0.07, "Au": -0.13}, "charges_of_unlike_sites_e": {"Pd1": -0.01, "Pd2": -0.12}, "mean_basin_volumes_Å3": {"Ni": 11.4, "Pd": 15.2, "Au": 17.1}}, "ground_state": {"method": "r²SCAN", "program": "our DFT code", "energy_above_hull_meV_per_atom": 39, "magnetic_order": "ferromagnetic"}, "run_times": {"this_property": ["Our DFT code, r²SCAN single point with Bader charges (6 atoms, 936 k-points, spin-polarised): 25 s on 16 vCPUs (Intel Xeon)."]}}